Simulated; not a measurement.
{"material": "amorphous Si₇₂Ca₁₇Mg₁₁ oxynitride with 59% N", "nominal_atomic_percent": {"Ca": 7.3, "Mg": 4.72, "N": 33.66, "O": 23.39, "Si": 30.93}, "how_its_cells_were_made": "The learned potential PET-MAD-S 1.6 cooled 6 melts of about 101 atoms (starting temperature 3800 to 4200 K) at 83 to 91 K/ps, with its pressure corrected to DFT's, to 45% of their starting temperature, and then to 300 K in a few ps. VASP, in r²SCAN+rVV10 without spin, then relaxed each glass's atoms and volume at 0 K. Springs kept the hot anions from pairing. So fast a quench leaves more disorder than a real glass has, and the composition may really crystallise or unmix.", "cell": "Number 4 of 6. One cell's values scatter about the glass's.", "atoms_in_the_cell": {"Ca": 7, "Mg": 5, "N": 34, "O": 23, "Si": 31}, "structure": {"method": "A learned potential's quench, last relaxed in r²SCAN+rVV10 by our DFT code.", "cubic_cell_side_angstrom": 10.638, "positions_angstrom": {"Ca": [[0.2, 1.8, 0.99], [2.15, 3.17, 7.47], [3.84, 8.75, 0.62], [9.41, 4.08, 7.9], [1.81, 10.42, 9.06], [0.21, 1.32, 5.53], [7.29, 2.69, 10.17]], "Mg": [[6.53, 10.19, 9.34], [3.75, 0.41, 6.42], [7.79, 7.86, 2.89], [3.95, 4.36, 2.11], [6.07, 4.75, 7.19]], "N": [[2.01, 7.48, 10.33], [10.14, 0.23, 9.89], [9.8, 6.27, 8.95], [1.07, 2.28, 3.37], [3.75, 3.29, 3.72], [9.33, 6.95, 3.76], [5.1, 3.53, 8.69], [8.55, 7.89, 6.33], [5.42, 1.17, 10.01], [0.79, 5.16, 3.71], [0.11, 2.19, 7.88], [8.16, 8.58, 8.98], [10.45, 5.88, 6.25], [5.2, 0.18, 1.89], [9.87, 8.29, 0.26], [8.76, 1.55, 4.09], [7.63, 2.8, 6.58], [7.9, 1.0, 8.5], [10.34, 5.88, 1.19], [6.45, 5.99, 2.94], [2.52, 4.72, 5.83], [7.69, 9.85, 2.98], [5.93, 8.54, 7.01], [5.32, 4.98, 5.35], [3.16, 9.11, 7.15], [1.2, 7.55, 2.36], [7.59, 1.68, 1.51], [1.92, 7.35, 5.06], [9.6, 3.5, 2.29], [3.71, 6.1, 3.37], [7.32, 10.51, 5.72], [3.81, 8.59, 3.06], [0.41, 8.45, 7.13], [7.31, 3.53, 3.83]], "O": [[4.82, 9.24, 9.32], [3.87, 2.92, 0.59], [4.13, 6.91, 8.54], [7.59, 9.98, 0.37], [7.63, 4.61, 0.95], [9.88, 3.52, 5.07], [1.77, 6.6, 7.78], [5.54, 1.12, 7.26], [7.05, 6.23, 8.04], [9.8, 9.8, 4.82], [3.03, 0.6, 3.32], [6.1, 8.08, 4.3], [7.6, 6.89, 0.33], [3.29, 1.38, 8.23], [4.85, 10.25, 4.87], [2.92, 4.89, 9.64], [5.48, 7.42, 1.44], [7.83, 5.47, 5.44], [2.48, 1.64, 5.6], [5.17, 5.07, 0.49], [2.87, 0.39, 0.39], [9.76, 10.59, 7.12], [9.55, 3.56, 10.28]], "Si": [[8.37, 10.57, 4.31], [4.81, 1.82, 8.6], [4.51, 8.43, 7.98], [2.55, 7.46, 3.43], [8.18, 2.56, 2.74], [9.32, 4.52, 0.93], [7.01, 0.13, 1.75], [9.05, 9.63, 10.21], [2.69, 6.48, 9.19], [8.31, 2.92, 5.08], [0.63, 7.35, 0.7], [3.8, 4.69, 4.72], [8.82, 7.24, 9.93], [7.4, 7.74, 7.62], [5.1, 7.21, 3.1], [4.3, 1.14, 0.62], [6.1, 9.29, 5.45], [1.99, 8.07, 6.58], [1.28, 5.67, 5.28], [4.33, 4.1, 10.07], [9.65, 1.02, 8.43], [9.7, 9.18, 6.35], [7.2, 1.2, 6.96], [4.26, 10.23, 3.27], [6.53, 5.94, 1.17], [0.04, 6.83, 7.68], [2.63, 2.07, 3.99], [6.65, 5.0, 4.33], [10.61, 6.39, 2.85], [9.06, 6.53, 5.35], [0.1, 3.61, 3.59]]}}, "density": {"method": "The volume that VASP's r²SCAN+rVV10 gave after the learned potential's quench.", "known_error": "It was 4% from the measured density (root mean square) in 45 oxide glasses and dense films.", "g_per_cm3": 2.92}, "thermal_conductivity": {"method": "Calculated by the harmonic theory of Allen and Feldman, in r²SCAN+rVV10 without spin, by our plane-wave PAW DFT code. That relaxed the cell's atoms again at its volume, to 0.003 eV/Å, and found its force constants by perturbation theory, at 500 eV and Γ. They were interpolated to 4×4×4 wavevectors, with the long-ranged forces of the Born charges. A mode's diffusivity sums its couplings to the others by the heat flux, and we gave that sum's delta function a Gaussian's standard deviation of 1.5 meV, which is four spacings of the lower half of the modes. The modes have Bose–Einstein statistics, and the structure is frozen at every temperature. Anharmonicity, the long free paths of sound waves, any electrons' heat and a film's interfaces are left out.", "known_error": "It usually reads low, and it failed its check on films. For about 55 bulk oxide glasses at room temperature, it gave a median 0.8 of the measured value, and 0.65 to 1.1 for eight in ten. About a quarter of those were measured as diffusivities, which we multiplied by our own heat capacities. For 19 oxide and nitride films the median was 0.8 too, but that range was 0.5 to 1.6, and it predicted the changes between one laboratory's films no better than assuming none. In–Zn and In–Ga–Zn oxides read 0.45 to 0.75, and no oxide of Hf or Zr could be checked. Other temperatures are nearly unchecked, and the cold values can be much lower still, as Si₃N₄'s was at 100 K.", "at_300_k_w_per_m_k": 1.13, "along_x_y_and_z_at_300_k_w_per_m_k": [1.22, 1.04, 1.13], "by_temperature_w_per_m_k": {"100 K": 0.463, "150 K": 0.713, "200 K": 0.896, "250 K": 1.03, "300 K": 1.13, "400 K": 1.26, "500 K": 1.34, "600 K": 1.39}}, "dielectric_response": {"method": "Perturbation theory in r²SCAN+rVV10 by our DFT code, on a shifted 2×2×2 mesh, with the ions' part from the harmonic modes at Γ. One soft mode can dominate that part in a cell.", "known_error": "These weren't themselves checked against measurements. In 356 oxide cells both constants were a median 2% above those of a method in VASP, whose static constant erred by about 25% against measured oxides. That one was 1.6 to 1.8 times too high for five of nine films with much La or Zr, and only 0.4 to 0.6 of the four highest measured constants, those of Nb₂O₅, SrTa₂O₆, LaLuO₃ and a bismuth borate.", "electronic_dielectric_constant": 3.46, "static_dielectric_constant": 9.9, "mean_born_charges_e": {"Ca": 2.37, "Mg": 2.11, "N": -2.33, "O": -2.01, "Si": 3.17}}, "run_times": ["r²SCAN+rVV10 relaxation, perturbation theory with a field and Allen–Feldman sums in our DFT code (100 atoms): 461 s on 16 vCPUs (AMD EPYC)."]}